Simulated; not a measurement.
{"formula": "LaMgRh2Si2", "space_group": "P-3m1", "property": "orbital make-up of the electronic states", "method": {"name": "r²SCAN, with Löwdin's projections of the states", "program": "our DFT code", "known_error": "In our tests on 61 crystals, our DFT code and VASP agreed within 0.05 eV on a centre and 1 point on a share nine times in ten, but another choice of orbitals often changes a share by 10 to 60% of itself, and typically moves a centre by 0.1 eV, or by 0.3 for an early metal's d and 0.7 for a metal's p."}, "notes": ["Our DFT code projects the states on free atoms' orbitals, made orthogonal by Löwdin's method, and our own script averages over energy, so counts and shares are approximate.", "A shell's centre is the mean energy of the middle 80% of its filled states, over all its element's atoms, and its marks are the means around their 10% and 90% points. Its count includes its share of the bonds, so a formally empty shell has one too.", "Energies are from the Fermi level, and states are counted down to −12 eV, or −17 for La 5d and Si 3p. A shell may have gaps between its marks, so its centre is a mean and needn't be a level. Weight in a distant band can pull a mark far out, and the centre too.", "Densities of states are of both spins, and are converged to about 5%, except beside narrow peaks and in dips. Those at the Fermi level are averaged over about 0.1 eV, so beside a steep edge they take in its tail.", "The rest of the states lies in shells that aren't named, such as most elements' outer s, or in no orbital, as between the atoms. Most metals' empty p shells aren't projected on, so their neighbours' counts and shares take in part of that weight.", "The d shell of La is wide enough to take in part of the neighbours' states, so its weight in the filled states and at the Fermi level can be too high.", "The f shell of La is empty in the free atom, so its count is mixed in from other states, and its weight in the filled states and at the Fermi level depends much on the projection."], "structure": {"cell": {"a": 4.222, "c": 7.053}, "sites": [["La", "1a", 0, 0, 0], ["Mg", "1b", 0, 0, 0.5], ["Rh", "2d", "1/3", "2/3", 0.3647], ["Si", "2d", "1/3", "2/3", 0.7098]], "relaxed_in": "r²SCAN", "starting_structure": "a calculated one from the Alexandria database"}, "values": {"filled_shells": {"La 5d": {"electrons_per_atom": 2.2, "centre_eV": -2.18, "lower_mark_eV": -6.7, "upper_mark_eV": -0.4}, "La 4f": {"electrons_per_atom": 0.1, "centre_eV": -1.6, "lower_mark_eV": -4.7, "upper_mark_eV": -0.1}, "Rh 4d": {"electrons_per_atom": 8.5, "centre_eV": -3.04, "lower_mark_eV": -5.2, "upper_mark_eV": -1.3}, "Si 3p": {"electrons_per_atom": 2.9, "centre_eV": -3.32, "lower_mark_eV": -5.5, "upper_mark_eV": -0.7}}, "states_at_the_fermi_level_per_eV_per_atom": 0.45, "mean_states_per_eV_per_atom_in_ranges_from_the_fermi_level": {"−1.5 to 0 eV": 0.47, "−0.3 to 0 eV": 0.47, "0 to 0.3 eV": 0.43, "0 to 1.5 eV": 0.49}, "shares_at_the_fermi_level_percent": {"Rh 4d": 34, "Si 3p": 29, "La 5d": 20, "La 4f": 4, "the rest": 12}, "states_at_the_fermi_level_per_eV_per_atom_of_its_element": {"La 5d": 0.55, "La 4f": 0.11, "Rh 4d": 0.46, "Si 3p": 0.39}}, "ground_state": {"method": "r²SCAN", "program": "our DFT code", "energy_above_hull_meV_per_atom": 23, "magnetic_order": "none"}, "notes_on_the_results": {"notes": ["Within 1.5 eV of the Fermi level the density of states, per eV and atom and averaged over about 0.1 eV, is highest (0.73) at the lower end of that range. Within 1.5 eV of the Fermi level it is lowest (0.39) at −0.95 eV."]}, "run_times": {"this_property": ["Our DFT code, r²SCAN single point with density of states (6 atoms, 500 k-points, 3,240-point k-mesh for the density of states): 12 s on 16 vCPUs (AMD EPYC)."]}}